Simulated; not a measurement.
{"formula": "Fe2RhIr", "space_group": "P4/mmm", "property": "Mössbauer parameters", "of": {"nucleus": "193Ir"}, "method": {"name": "r²SCAN", "program": "dft", "known_error": "These runs use the DFT code's usual PAW data, as the ground state did."}, "notes": ["The hyperfine field rests on the calculated magnetic order, leaves out its orbital and dipolar parts, which can be as large, and isn't given as a value. It has hardly been tested at this nucleus, and may be several times off.", "Spin–orbit coupling is left out, which can move the gradients at and beside Ir. In our tests it moved some heavy elements' by next to nothing, and Bi's in Bi₂Se₃ by over half.", "The gradients are those of the magnetic state, whose order, uneven filling of the orbitals or slight distortion can give a site a gradient or an asymmetry that the structure's symmetry forbids.", "The line was fitted to shifts from −2.26 to +0.26 mm/s, so one outside that range may be further off.", "The remaining notes are on the crystal's structure and ground state.", "r²SCAN puts the magnetic metals Cr, Fe and Co too low in energy beside many of their compounds, so one that has been made can seem unstable, most of all where that element is among its competing phases.", "r²SCAN can give a metal moments that are too large, or that the real one lacks, and can choose the wrong order."], "caution": "The crystal's structure or ground state is in some doubt; see the notes after the results.", "values": {"sites": {"Ir": {"isomer_shift_mm_per_s": 0.27, "quadrupole_splitting_mm_per_s": 0.14, "Vzz_1e21_V_per_m2": 0.88, "asymmetry": 0, "Vzz_axis": "along c", "contact_hyperfine_field_T": null}}}, "structure": {"cell": {"a": 4.22, "c": 2.985}, "sites": [["Fe", "2e", 0, 0.5, 0.5], ["Rh", "1a", 0, 0, 0], ["Ir", "1c", 0.5, 0.5, 0]], "relaxed_in": "r²SCAN", "starting_structure": "a calculated one from the Alexandria database"}, "ground_state": {"method": "r²SCAN", "program": "dft", "energy_above_hull_meV_per_atom": 6, "magnetic_order": "antiferromagnetic"}, "notes_on_the_results": {"notes": ["The parameters are for atoms at rest. Velocities are for the γ ray of 73 keV. The splitting has the sign of eQVzz, for the ground level's tabulated quadrupole moment Q of +751 mb (Stone, IAEA, INDC(NDS)-0833, 2021).", "At Ir the calculation gives a contact hyperfine field of zero.", "By Löwdin's projections in the DFT code, Ir's d orbitals hold 8.15 electrons, and dxy + dx²−y² − (dxz + dyz)/2 − dz² is +0.03, with z along the axis of Vzz. These counts move charge from anions to cations, so they compare only between sites with like neighbours, and to about 0.03 electron. A positive imbalance makes Vzz more positive, but uneven p orbitals, which aren't counted, often outweigh it.", "The isomer shift is against Ir metal, from the density at the nucleus by a straight line that is fitted to the measured shifts of 7 sites. So few sites make the known error itself unsure, and five of them are complex ions, which we calculated in salts of our own choice.", "The remaining notes are on the crystal's structure and ground state.", "The crystal's relaxation moved far from the starting structure.", "The crystal's relaxation began in space group Cmmm with 4 atoms in the primitive cell, and ended within 0.03 Å of the higher symmetry of space group P4/mmm."]}, "run_times": {"this_property": ["r²SCAN single point with electric field gradients (8 atoms, 3,600 k-points, spin-polarised): 87 s on 16 vCPUs (Intel Xeon).", "r²SCAN single point with electric field gradients on a coarser k-mesh as a check (8 atoms, 1,694 k-points, spin-polarised): 56 s on 16 vCPUs (Intel Xeon).", "r²SCAN single point (8 atoms, 810 k-points, spin-polarised): 33 s on 16 vCPUs (Intel Xeon).", "Together these used 47 vCPU-minutes."]}}